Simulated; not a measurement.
{"formula": "KNiPaTe3", "space_group": "P2_1/m", "property": "relaxed structure and formation energy", "method": {"name": "r²SCAN+rVV10", "program": "dft", "known_error": "On compounds of Pa to Cm in our tests, with or without rVV10, it missed over 50 measured formation enthalpies by 0.07 to 0.08 eV per atom and 147 volumes by 2.2% on average. Its competing phases and elements may have used any of our builds. Put on one zero, their energies agreed within 0.13 meV per atom in nine of ten, but about one magnetic run in fifty ended in another state."}, "notes": ["A learned potential took the relaxation's first steps, and DFT finished it. No distortion of lower symmetry was looked for, except any that an order of spins or orbitals brings, so the crystal may be unstable against one.", "The values with spin–orbit coupling rest on a further run, with no atom moved and the spins started along c. All the others leave it out. With Pa to Cm we haven't tested the coupling's effect on the formation energy against measurement, and it can differ much between functionals and between programs.", "The hull is built from a list of measured and predicted phases of these elements, in the same method. Most of those were relaxed by a learned potential and then loosely by DFT, which in a few left the potential's cell as it was.", "In our tests the cohesive energies of 22 transition metals missed by 0.4 eV per atom on average, and a compound carries its elements' errors in proportion.", "In our tests the cohesive energies of Th to Cm missed by up to 1 eV per atom.", "The states at the Fermi level are averaged over about 0.1 eV.", "A label such as Te1 counts that element's sites, in the structure's order.", "Our list of phases has no other structure of this formula, so none was compared.", "Few compounds of Pa have been made, so a missing competing phase is likelier than usual.", "A partly filled 5f shell has several states in r²SCAN, and a calculation can end in one that is up to 0.1 eV per atom above the lowest, with another gap and another ranking of the magnetic orders. In our tests, r²SCAN's volumes for metals with moments on uranium, plutonium or americium ran from 6% too small to 15% too large.", "Protactinium has no stable isotope, so this crystal is radioactive.", "DFT can miss strong correlation in the 5f bands of protactinium, so the real states at the Fermi level may be quite different."], "caution": "Some of these results are doubtful; see the notes after them.", "structure": {"cell": {"a": 9.59, "b": 4.145, "c": 10.261, "beta": 111.69}, "sites": [["K", "2e", 0.2256, 0.25, 0.2641], ["Ni", "2e", 0.1104, 0.25, 0.6362], ["Pa", "2e", 0.7028, 0.25, 0.1715], ["Te", "2e", 0.0894, 0.25, 0.8744], ["Te", "2e", 0.5433, 0.25, 0.8427], ["Te", "2e", 0.8165, 0.25, 0.4778]], "relaxed_in": "r²SCAN+rVV10", "before_relaxation": {"source": "a calculated one from the Alexandria database", "space_group": "P2_1/m", "cell": {"a": 9.756, "b": 4.179, "c": 10.464, "beta": 112.31}, "sites": [["K", "2e", 0.2226, 0.25, 0.2633], ["Ni", "2e", 0.1123, 0.25, 0.6387], ["Pa", "2e", 0.7005, 0.25, 0.1708], ["Te", "2e", 0.0954, 0.25, 0.8749], ["Te", "2e", 0.5424, 0.25, 0.8452], ["Te", "2e", 0.8191, 0.25, 0.4748]]}}, "values": {"formation_energy_eV_per_atom": -0.888, "energy_above_hull_meV_per_atom": 60, "cohesive_energy_eV_per_atom": 4.26, "band_gap_eV": 0.0, "states_at_fermi_level_per_eV_per_atom": 0.33, "unenhanced_sommerfeld_coefficient_mJ_per_K2_per_mol_of_atoms": 0.77, "density_g_per_cm3": 6.24, "volume_Å3_per_atom": 31.58, "magnetic_order": "ferrimagnetic", "kind_of_order_is_decided_in_this_method": false, "net_moment_μB_per_formula_unit": 0.08, "formation_energy_with_spin_orbit_eV_per_atom": -0.899, "band_gap_with_spin_orbit_eV": 0.0, "states_at_fermi_level_with_spin_orbit_per_eV_per_atom": 0.49, "dimensions_of_bonding": 3, "is_polar": false, "nearest_neighbours_Å": {"Ni–Te": 2.53, "Pa–Te": 2.92, "K–Te": 3.49}, "neighbours": {"K": "7 Te (2 at 3.49, 4 at 3.50 and 1 at 3.72 Å)", "Ni": "4 Te (1 at 2.53, 2 at 2.60 and 1 at 2.68 Å) and 2 Pa at 2.96 Å [NiTe₄, with angles of 97, 98, 106 and 125°]", "Pa": "6 Te at 2.92 to 3.15 Å and 2 Ni at 2.96 Å [PaTe₆ octahedron, angles 84 to 99°]", "Te1": "1 Ni at 2.53 Å, 2 Pa at 3.03 Å and 3 K (2 at 3.50 and 1 at 3.72 Å)", "Te2": "3 Pa (2 at 3.10 and 1 at 3.15 Å) and 2 K at 3.49 Å", "Te3": "3 Ni (2 at 2.60 and 1 at 2.68 Å), 1 Pa at 2.92 Å and 2 K at 3.50 Å"}, "shortest_distances_of_other_pairs_Å": {"Ni–Ni": 3.5}, "lowest_mixture_of_other_formulas": [{"formula": "KPa2Te5", "space_group": "I4/mcm", "share_of_atoms": 0.444, "formation_energy_eV_per_atom": -1.124, "structure_is_from": "Alexandria"}, {"formula": "K2PaTe3", "space_group": "C2/m", "share_of_atoms": 0.333, "formation_energy_eV_per_atom": -1.274, "structure_is_by_analogy": true}, {"formula": "Ni3Te2", "space_group": "R32", "share_of_atoms": 0.139, "formation_energy_eV_per_atom": -0.168, "structure_is_by_analogy": true}, {"formula": "Ni", "share_of_atoms": 0.083}], "energy_above_that_mixture_meV_per_atom": 60}, "notes_on_the_results": {"notes": ["Another order lies about as low in the rougher runs, and the net moment is small, so the kind of order isn't decided.", "Through its 4 Te, Ni shares edges with 2 Ni and 2 Pa, and corners with 2 Ni (Ni–Te–Ni 106°) and 1 Pa. Through its 6 Te, Pa shares edges with 2 Ni and 4 Pa, and a corner with 1 Ni. That count leaves out K.", "The formation energy is relative to bcc K, ferromagnetic fcc Ni, tetragonal Pa and trigonal Te.", "The Ni₃Te₂ in the mixture lies 9 meV per atom below a measured form, which is in space group P2_1/m (COD 1533591).", "The moments on protactinium are the spins alone, without the orbital moment, which opposes the spin and is usually as large or larger. The real moments on protactinium, and their order, may be quite different, and in many such metals they vanish.", "DFT often gives a metal weak moments that the real one lacks, so this one's may not be real.", "Spin–orbit coupling takes its largest spin moment from 0.32 to 0.20 μB."]}, "run_times": {"relaxation_and_ground_state": ["The learned potential PET-OMat, first guess at the structure, which DFT may not use (12 atoms): 8 s on 4 vCPUs (Intel Xeon).", "r²SCAN+rVV10 single point (12 atoms, 24 k-points, spin-polarised): 39 s on 4 vCPUs (Intel Xeon).", "r²SCAN+rVV10 single point, 33 runs: from 9 s (12 atoms, 120 k-points, light settings) to 1.9 min (24 atoms, 144 k-points, spin-polarised) on 16 vCPUs, summing to 26 min.", "r²SCAN+rVV10 relaxation, 2 runs (12 atoms): 70 s (120 k-points, spin-polarised, 6 steps) and 87 s (288 k-points, 7 steps) on 16 vCPUs (Intel Xeon).", "r²SCAN+rVV10 single point, 2 runs (12 atoms, 120 k-points, spin-polarised, light settings): 2.6 to 7.6 min each on 16 vCPUs (Intel Xeon).", "r²SCAN+rVV10 single point with band energies, 3 runs (12 atoms, 288 k-points, spin-polarised): from 60 s (bands at 20 k-points) to 2.1 min (bands at 180 k-points) on 16 vCPUs (Intel Xeon), summing to 4.4 min.", "r²SCAN+rVV10 single point with density of states (12 atoms, 63 k-points, 504-point k-mesh for the density of states, spin-polarised): 37 s on 16 vCPUs (Intel Xeon).", "r²SCAN+rVV10+SOC single point with density of states (12 atoms, 63 k-points, 504-point k-mesh for the density of states): 3.4 min on 16 vCPUs (Intel Xeon).", "Together these used 13 vCPU-hours."]}}